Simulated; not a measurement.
{"formula": "Ta2Ni3Se8", "space_group": "Pbam", "property": "spin–orbit splittings at the band edges", "method": {"name": "r²SCAN with spin–orbit coupling", "program": "dft", "known_error": "In our tests on 11 semiconductors with no atom heavier than tellurium, r²SCAN's split-off energies were typically 5% under the measured ones (in Carrier and Wei, arXiv:cond-mat/0403409), while its gaps are usually too narrow, and its spin splittings have had only one test against measurement (Sakano et al., arXiv:1205.3005)."}, "notes": ["The bands, and so the gap, were made self-consistent with spin–orbit coupling, with no atom moved.", "The crystal has an inversion, which with time reversal keeps every level twofold, so no band's spins are split.", "Coordinates of k are in the reciprocal axes of the conventional cell."], "values": {"r²SCAN_gap_without_the_coupling_eV": 0.55, "r²SCAN_gap_with_the_coupling_eV": 0.55, "valence_top_at": "near k = (0.42, 0, 0.08)", "conduction_bottom_at": "Γ", "valence_spin_splitting_meV": 0, "valence_spin_splitting_coefficient_α_eV_Å": 0, "conduction_spin_splitting_meV": 0, "conduction_spin_splitting_coefficient_α_eV_Å": 0}, "structure": {"cell": {"a": 10.811, "b": 14.972, "c": 3.47}, "sites": [["Ni", "2a", 0, 0, 0], ["Ni", "4g", 0.1502, 0.2718, 0], ["Ta", "4h", 0.19, 0.8743, 0.5], ["Se", "4g", 0.0145, 0.8445, 0], ["Se", "4g", 0.2145, 0.0013, 0], ["Se", "4h", 0.075, 0.3638, 0.5], ["Se", "4h", 0.2308, 0.7081, 0.5]], "relaxed_in": "r²SCAN", "starting_structure": "a calculated one from the Materials Project"}, "ground_state": {"method": "r²SCAN", "program": "dft", "energy_above_hull_meV_per_atom": 0, "magnetic_order": "none"}, "notes_on_the_results": {"notes": ["Without the coupling, neither edge is a threefold level that lies clear of the other bands, so no split-off energy is given.", "The remaining notes are on the crystal's structure and ground state.", "At its size, the gap in r²SCAN is typically 20 to 40% too narrow, by our tests, and can be under half the real one."]}, "run_times": {"this_property": ["r²SCAN+SOC single point with band energies (26 atoms, 28 k-points, with a search for the band edges over many further k-points): 65 s on 16 vCPUs (AMD EPYC)."]}}